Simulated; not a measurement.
{"formula": "Zn2As2O7", "space_group": "C2/c", "property": "orbital make-up of the electronic states", "method": {"name": "r²SCAN, with Löwdin's projections of the states", "program": "our DFT code", "known_error": "In our tests on 61 crystals, our DFT code and VASP agreed within 0.05 eV on a centre and 1 point on a share nine times in ten, but another choice of orbitals often changes a share by 10 to 60% of itself, and typically moves a centre by 0.1 eV, or by 0.3 for an early metal's d and 0.7 for a metal's p."}, "notes": ["Our DFT code projects the states on free atoms' orbitals, made orthogonal by Löwdin's method, and our own script averages over energy, so counts and shares are approximate.", "A shell's centre is the mean energy of the middle 80% of its filled states, over all its element's atoms, and its marks are the means around their 10% and 90% points. Its count includes its share of the bonds, so a formally empty shell has one too.", "What a shell has below the lowest energy that is counted, as in the 2s bands of N, O and F, is left out, so its count can be short.", "In our tests against measurement (in arXiv:1505.05245 and arXiv:2007.11150), r²SCAN put the d states of Zn and Cd 1.6 to 3.2 eV too high.", "Energies are from the valence-band top, and states are counted down to −12 eV, or −17 for Zn 3d and As 4s. A shell may have gaps between its marks, so its centre is a mean and needn't be a level. Weight in a distant band can pull a mark far out, and the centre too.", "The shares of the highest filled and the lowest empty state are means over any states that are degenerate with them. Those within 0.3 eV can differ, since a flatter band nearby can outweigh that state.", "The remaining notes are on the crystal's structure and ground state.", "The gap in r²SCAN is typically 20 to 30% too narrow, by our tests."], "caution": "Some of these results are doubtful; see the notes after them.", "structure": {"cell": {"a": 20.171, "b": 8.422, "c": 9.659, "beta": 100.04}, "sites": [["Zn", "8f", 0.0158, 0.1853, 0.0377], ["Zn", "8f", 0.164, 0.3152, 0.1651], ["Zn", "8f", 0.1845, 0.3136, 0.7078], ["As", "8f", 0.0684, 0.4832, 0.8679], ["As", "8f", 0.0984, 0.0017, 0.3135], ["As", "8f", 0.2408, 0.0186, 0.539], ["O", "4e", 0, 0.5942, 0.25], ["O", "8f", 0.0315, 0.0123, 0.8956], ["O", "8f", 0.0517, 0.3473, 0.4411], ["O", "8f", 0.0861, 0.3337, 0.984], ["O", "8f", 0.0925, 0.1597, 0.2056], ["O", "8f", 0.1159, 0.1611, 0.7331], ["O", "8f", 0.1306, 0.4986, 0.7728], ["O", "8f", 0.1603, 0.0617, 0.4535], ["O", "8f", 0.2071, 0.4916, 0.5785], ["O", "8f", 0.2372, 0.1544, 0.1243], ["O", "8f", 0.2443, 0.3263, 0.3517]], "relaxed_in": "r²SCAN", "starting_structure": "a measured one from the Crystallography Open Database"}, "values": {"filled_shells": {"Zn 3d": {"electrons_per_atom": 9.9, "centre_eV": -4.01, "lower_mark_eV": -5.3, "upper_mark_eV": -2.0}, "As 4s": {"electrons_per_atom": 0.5, "centre_eV": -9.22, "lower_mark_eV": -10.5, "upper_mark_eV": -5.4}, "As 4p": {"electrons_per_atom": 1.2, "centre_eV": -5.21, "lower_mark_eV": -7.6, "upper_mark_eV": -2.3}, "O 2p": {"electrons_per_atom": 5.1, "centre_eV": -2.91, "lower_mark_eV": -6.8, "upper_mark_eV": -0.7}}, "shares_within_0.3_eV_of_the_valence_band_top_percent": {"O 2p": 78, "Zn 3d": 20, "As 4p": 1, "the rest": 2}, "shares_within_0.3_eV_of_the_conduction_band_bottom_percent": {"As 4s": 26, "O 2p": 14, "the rest": 60}, "shares_of_the_highest_filled_state_percent": {"O 2p": 77, "Zn 3d": 21, "the rest": 1}, "shares_of_the_lowest_empty_state_percent": {"As 4s": 26, "O 2p": 11, "the rest": 63}}, "ground_state": {"method": "r²SCAN", "program": "our DFT code", "energy_above_hull_meV_per_atom": 0, "magnetic_order": "none"}, "notes_on_the_results": {"notes": ["The rest of the states lies in shells that aren't named, such as most elements' outer s, or in no orbital, as between the atoms. At the conduction-band bottom it is so large that the named shells are a poor description. Most metals' empty p shells aren't projected on, so their neighbours' counts and shares take in part of that weight."]}, "run_times": {"this_property": ["Our DFT code, r²SCAN single point with density of states (66 atoms, 48 k-points, 294-point k-mesh for the density of states): 5.8 min on 16 vCPUs (AMD EPYC)."]}}